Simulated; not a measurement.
{"formula": "Li3NbO4", "space_group": "P2/c", "property": "band gap under pressure", "method": {"name": "r²SCAN, from cells of slightly less and more volume with the shape and atoms relaxed, at 0 K", "program": "dft", "known_error": "In our tests of r²SCAN on nine mostly stiff crystals without moments, the gap's dE/d ln V was on average 1.0 eV from the measured one and its dE/dP 7 meV per GPa, though a soft crystal's error per GPa can be many times that."}, "notes": ["The remaining notes are on the crystal's structure and ground state.", "In a wide-gap oxide of Ti, V, Nb, Ta, Mo or W, the gap in r²SCAN is typically 0 to 15% below the measured edge of absorption, by our tests."], "caution": "Some of these results are doubtful; see the notes after them.", "values": {"gap_slope_with_pressure_meV_per_GPa": 4.5, "gap_slope_with_log_volume_eV": -0.45, "least_direct_gap_slope_with_log_volume_eV": -0.13, "hydrostatic_bulk_modulus_GPa": 98.8}, "structure": {"cell": {"a": 5.11, "b": 6.009, "c": 5.109, "beta": 108.78}, "sites": [["Li", "2e", 0, 0.0884, 0.25], ["Li", "2e", 0, 0.6283, 0.25], ["Li", "2f", 0.5, 0.8713, 0.25], ["Nb", "2f", 0.5, 0.3416, 0.25], ["O", "4g", 0.257, 0.136, 0.0172], ["O", "4g", 0.2749, 0.3901, 0.4976]], "relaxed_in": "r²SCAN", "starting_structure": "a calculated one from the Open Quantum Materials Database"}, "ground_state": {"method": "r²SCAN", "program": "dft", "energy_above_hull_meV_per_atom": 6, "band_gap_eV": 4.4, "magnetic_order": "none"}, "notes_on_the_results": {"notes": ["With 2% less and more volume (steps of 0.02 in ln V), and the shape and atoms relaxed, the pressure changes by +2.07 and −1.88 GPa, which is a bulk modulus of 98.8 GPa. Each 1% of volume changes a by 0.38%, b by 0.36% and c by 0.24%, and the angles too.", "The r²SCAN gap changes by +8 meV when squeezed and by −10 meV when stretched, so dE/d ln V is −0.45 eV and dE/dP is 4.5 meV per GPa.", "The least direct gap changes by +2 meV when squeezed and by −3 meV when stretched, so its dE/d ln V is −0.13 eV and its dE/dP is 1.3 meV per GPa.", "A slope of under 1 eV in the volume is within the method's error, so even its sign is unsure.", "The remaining notes are on the crystal's structure and ground state.", "The crystal lies 6 meV per atom above another structure of this formula, a measured one (COD 2009724) in space group I-43m."]}, "run_times": {"this_property": ["r²SCAN relaxation in a fixed cell, 7 runs (16 atoms, 280 k-points): from 10 s (2 steps) to 25 s (7 steps) on 16 vCPUs (AMD EPYC), summing to 1.9 min.", "r²SCAN single point with band energies, 2 runs (16 atoms, 60 k-points, bands at 49 k-points): 9 to 10 s each on 4 vCPUs (AMD EPYC).", "r²SCAN single point with band energies (16 atoms, 60 k-points, bands at 83 k-points): 7 s on 16 vCPUs (AMD EPYC).", "Together these used 34 vCPU-minutes."]}}